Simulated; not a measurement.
{"formula": "FeAs2", "space_group": "Pnnm", "property": "Mössbauer parameters", "of": {"nucleus": "57Fe"}, "method": {"name": "r²SCAN", "program": "dft", "known_error": "In our tests its isomer shifts missed 37 measured ones by 0.07 mm/s on average, and its splittings were typically a quarter off, but far more in FeSi, FeP and FeSe and where d orbitals are nearly degenerate."}, "notes": ["The parameters are for atoms at rest. The splitting has the sign of eQVzz, for the excited nucleus's tabulated quadrupole moment Q of +160 mb (Stone, IAEA, INDC(NDS)-0833, 2021).", "The isomer shift is against α-iron, at room temperature, from the density at the nucleus by a straight line that is fitted to measured shifts.", "Where the asymmetry is near 1, the signs and Vzz's axis say little."], "values": {"sites": {"Fe": {"isomer_shift_mm_per_s": 0.26, "quadrupole_splitting_mm_per_s": 1.89, "Vzz_1e21_V_per_m2": 10.2, "asymmetry": 0.86, "Vzz_axis": "along c"}}}, "structure": {"cell": {"a": 5.25, "b": 5.966, "c": 2.873}, "sites": [["Fe", "2a", 0, 0, 0], ["As", "4g", 0.1787, 0.363, 0]], "relaxed_in": "r²SCAN", "starting_structure": "a measured one from the Crystallography Open Database"}, "measured": ["The measured isomer shift of its Fe atoms is 0.29 mm/s, against α-iron, by Mössbauer spectroscopy, on a natural mineral (Bindi et al., The Canadian Mineralogist, 2012).", "The measured quadrupole splitting of its Fe atoms is about 1.68 mm/s, at 298 K (quoted by Evans et al., Geochimica et Cosmochimica Acta, 1982)."], "ground_state": {"method": "r²SCAN", "program": "dft", "energy_above_hull_meV_per_atom": 0, "magnetic_order": "none"}, "notes_on_the_results": {"notes": ["By Löwdin's projections, Fe's d orbitals hold 7.05 electrons, and dxy + dx²−y² − (dxz + dyz)/2 − dz² is +0.27, with z along the axis of Vzz. These counts move charge from anions to cations, so they compare only between sites with like neighbours, and to about 0.03 electron. A positive imbalance makes Vzz more positive, but uneven p orbitals, which aren't counted, often outweigh it.", "The remaining notes are on the crystal's structure and ground state.", "At its size, the gap in r²SCAN is typically 20 to 40% too narrow, by our tests, and can be under half the real one."]}, "run_times": {"this_property": ["r²SCAN single point with electric field gradients (6 atoms, 440 k-points): 13 s on 4 vCPUs (Intel Xeon).", "r²SCAN single point (6 atoms, 440 k-points): 17 s on 4 vCPUs (Intel Xeon).", "Together these used 2.0 vCPU-minutes."]}}